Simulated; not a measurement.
{"title": "SiH₃* → SiH₂* + H*, at two neighbouring atoms of a step's edge (Si–SiH₃ and bare Si) on otherwise H-covered 4H-SiC(000-1) with bilayer steps", "sort": "decomposition of an adsorbed fragment", "process": "epitaxy on 4H-SiC from the vapour, or its doping, pretreatment or contamination", "equation": "SiH₃* → SiH₂* + H*", "surface": "H-covered 4H-SiC(000-1) with bilayer steps: the face that ends in C, with a strip of the top bilayer, four zigzag chains wide, that runs along ⟨11-20⟩ and repeats every eight. The slab is two atomic layers thinner between the strips. The site is at the edge that ends in atoms with one dangling bond each. At the other edge, a top atom of Si is bonded to the lower terrace, and one of C bears two H. The terraces are far narrower than an off-axis wafer's, and only one of the polytype's two sorts of bilayer is on top. Each dangling bond bears H, except at the reacting site. The site is two neighbouring atoms of a step's edge (Si and Si), of which the first bears SiH₃ and the second nothing. What it costs to uncover a site isn't counted. In the equation, * marks a group on the surface.", "series": [{"series": "decomposition of an adsorbed fragment, as the face changes (reaction: SiH₃* → SiH₂* + H*; crystal: 4H-SiC; cover of the other sites: H; other atom's group: nothing)", "what_changes": "the face", "here": "(000-1) with bilayer steps, at two neighbouring atoms of a step's edge (Si–SiH₃ and bare Si)"}, {"series": "decomposition of an adsorbed fragment, as the reaction changes (crystal: 4H-SiC; face: (000-1) with bilayer steps; cover of the other sites: H; site: two neighbouring atoms of a step's edge; other atom's group: nothing)", "what_changes": "the reaction", "here": "SiH₃* → SiH₂* + H*, at two neighbouring atoms of a step's edge (Si–SiH₃ and bare Si)"}], "method": {"slab": "The slab has 6 atomic layers, and was built at the bulk's r²SCAN+rVV10 lattice constants. Its lowest two layers are held, as is the underside's ending of H. The top's reconstruction and cover were chosen, and weren't tested against others. For this record DFT relaxed all but the 96 held atoms of the slab's 234 (Si₈₁C₈₀H₇₃), in a periodic cell of 12.30 by 21.30 Å at 90° (2.62 nm²) that is 22.5 Å high.", "dft": "Plane-wave PAW DFT in our DFT code, with a cutoff of 510 eV (around which the plane waves fade out), the single k-point (0.25, 0.25), Gaussian smearing of 0.02 eV and a dipole correction. Structures were converged on r²SCAN+rVV10's own forces, to 0.03 eV/Å unless a doubt says otherwise, by our optimiser, in which a learned potential only chooses the next point. Each energy is then a single point with a search for lower electronic states, magnetic ones included. The values in HSE06-D3(BJ), rev-vdW-DF2, RPBE and ωB97M-V are such single points on r²SCAN+rVV10's structures, and not those methods' own minima or saddles. RPBE has no dispersion term, so can put a state that dispersion binds, as it does a large adsorbed molecule, far too high.", "search": "Paths were searched with the potential PET-MAD (PET-MAD-S 1.6, learned from r²SCAN without spin), with D3(BJ) added. From 1 choice of reacting atoms it relaxed 95 poses with the bonds half made, tried to climb from 1 of them to saddles, and drove the bonds from 10 other starts, and found 11 paths, repeats included. One of the lowest paths was then tried in DFT. Each saddle has a negative curvature in DFT, and was followed down on both sides. A lower path, or another reaction altogether, may exist.", "clusters": "A value “on a cluster” is the slab's in ωB97M-V, plus the named method's less ωB97M-V's on C3H13Si3, which is cut from each structure around the reacting atoms, with H on its 8 cut bonds. A gas is its own cluster. Those runs are our DFT code's, all-electron and scalar-relativistic, with the functionals in x2c-TZVPPall with added diffuse functions, and with no counterpoise correction. CCSD(T) is on restricted Hartree–Fock orbitals, with a frozen core and frozen natural orbitals, in x2c-TZVPPall, and MP2 adds the step to x2c-QZVPPall with diffuse functions, without extrapolating. Whatever the cluster leaves out, such as most of a molecule's binding by dispersion, stays the hybrid's. As a test of the cut, the change from r²SCAN+rVV10 to ωB97M-V in the barrier differs by 0.01 eV between cluster and slab, or 3% of that value.", "zero_point_terms": "They are harmonic, from the vibrations of 12 atoms at and around the reacting bonds, with all the others held. Each is for r²SCAN+rVV10's own states, and needn't suit a method whose value is between others.", "warnings": "The optimiser's points go through the program's interface for dynamics, which can warn of a trajectory's energy whenever the search jumps to an unrelated structure. A real change of electronic state at a given structure shows against its single point, and is then listed as a doubt."}, "known_errors": ["This sort of step missed our check against measurements. Against a barrier that we estimated from the measured lifetime of SiH₃ on Si(001) and an assumed prefactor, with zero-point terms added and the lowest of our mechanisms, r²SCAN+rVV10 was 0.34 eV too low (36% of its size). On the same structures the error was 0.34 eV (37%) in HSE06-D3(BJ), 0.53 eV (56%) in rev-vdW-DF2, 0.40 eV (43%) in RPBE.", "In 94 random steps of this kind, a second search with two to four times the tries found a path more than 0.1 eV lower, or one with no barrier, in 6, where barriers averaged 1.0 eV. Six slower ones hadn't ended, and neither search can find a mechanism that wasn't among its routes.", "On our structures, mostly of non-metals, VASP's single points repeated 133 of r²SCAN+rVV10's barriers to 0.008 eV on average (1% of their mean size), and 159 reaction energies to 0.012 eV (1%). A finer k-mesh moved such values by under 0.01 eV on average (under 1%), and by 0.17 eV at most.", "Energies are electronic ones, extrapolated to no smearing, with no zero-point, thermal or entropy terms and no spin–orbit coupling. They hold for this slab and coverage, and the slab's size wasn't varied for this case."], "reacting_bonds": {"site_and_mechanism": "the group's H moves to a surface Si atom that is two bonds from its site", "bonds_to_form": ["H234–Si18"], "bonds_to_break": ["Si231–H234"]}, "outcome": "One saddle was found on the path.", "values": [{"quantity": "barrier", "definition": "The energy of the saddle less that of the surface before the step.", "eV": {"r²SCAN+rVV10": 0.51, "CCSD(T) on a cluster": 0.7, "HSE06-D3(BJ)": 0.5, "rev-vdW-DF2": 0.46, "RPBE": 0.52, "ωB97M-V": 0.65}, "agreement": "The slab's 4 methods with dispersion span 0.19 eV, or 37% of r²SCAN+rVV10's value.", "zero_point_term_to_add_eV": {"r²SCAN+rVV10": -0.1}}, {"quantity": "reverse barrier", "definition": "The energy of the saddle less that of the path's end.", "eV": {"r²SCAN+rVV10": 0.6, "CCSD(T) on a cluster": 0.82, "HSE06-D3(BJ)": 0.67, "rev-vdW-DF2": 0.53, "RPBE": 0.53, "ωB97M-V": 0.8}, "agreement": "The slab's 4 methods with dispersion span 0.27 eV, or 45% of r²SCAN+rVV10's value.", "zero_point_term_to_add_eV": {"r²SCAN+rVV10": -0.09}}, {"quantity": "reaction energy", "definition": "The energy of the path's end less that of the surface before the step. It's negative where the step releases energy. The product is the minimum in which this path ends, and may not be the lowest.", "eV": {"r²SCAN+rVV10": -0.1, "CCSD(T) on a cluster": -0.12, "HSE06-D3(BJ)": -0.17, "rev-vdW-DF2": -0.06, "RPBE": -0.01, "ωB97M-V": -0.15}, "agreement": "The slab's 4 methods with dispersion agree on the sign, and span 0.11 eV.", "zero_point_term_to_add_eV": {"r²SCAN+rVV10": -0.02}}], "rate_constants": {"about": "log₁₀ of rates in s⁻¹ over one saddle at one site, by harmonic transition-state theory. Each takes its method's energies, and r²SCAN+rVV10's quantum vibrations of the atoms that the zero-point terms cover, with those under 50 cm⁻¹ raised to that. The spread is that of the methods with dispersion. It isn't the whole error, since tunnelling, other paths, anharmonic motion and the other atoms' entropy are left out. None is given where a barrier is too low for the theory, or from a molecule that the method binds by under 3kT. They haven't been checked against measurements, and aren't rates of growth or etching.", "tables": [{"of": "From the surface before the step over the saddle.", "rates": [{"celsius": 1100, "log10_per_second": {"r²SCAN+rVV10": 11.2, "CCSD(T) on a cluster": 10.5, "HSE06-D3(BJ)": 11.2, "rev-vdW-DF2": 11.4, "RPBE": 11.2, "ωB97M-V": 10.7}, "spread_in_decades": 0.9}, {"celsius": 1350, "log10_per_second": {"r²SCAN+rVV10": 11.5, "CCSD(T) on a cluster": 10.9, "HSE06-D3(BJ)": 11.5, "rev-vdW-DF2": 11.6, "RPBE": 11.4, "ωB97M-V": 11.0}, "spread_in_decades": 0.7}, {"celsius": 1600, "log10_per_second": {"r²SCAN+rVV10": 11.7, "CCSD(T) on a cluster": 11.2, "HSE06-D3(BJ)": 11.7, "rev-vdW-DF2": 11.8, "RPBE": 11.6, "ωB97M-V": 11.3}, "spread_in_decades": 0.6}]}, {"of": "Backwards from the path's end over the saddle.", "rates": [{"celsius": 1100, "log10_per_second": {"r²SCAN+rVV10": 10.7, "CCSD(T) on a cluster": 9.9, "HSE06-D3(BJ)": 10.5, "rev-vdW-DF2": 11.0, "RPBE": 11.0, "ωB97M-V": 10.0}, "spread_in_decades": 1.1}, {"celsius": 1350, "log10_per_second": {"r²SCAN+rVV10": 11.1, "CCSD(T) on a cluster": 10.4, "HSE06-D3(BJ)": 10.8, "rev-vdW-DF2": 11.3, "RPBE": 11.3, "ωB97M-V": 10.5}, "spread_in_decades": 0.9}, {"celsius": 1600, "log10_per_second": {"r²SCAN+rVV10": 11.3, "CCSD(T) on a cluster": 10.7, "HSE06-D3(BJ)": 11.1, "rev-vdW-DF2": 11.5, "RPBE": 11.5, "ωB97M-V": 10.8}, "spread_in_decades": 0.8}]}]}, "states": {"about": "All of these are r²SCAN+rVV10's, unless a key names another method. An atom's number is its place in the cell, and a bonded neighbour is any atom within about 1.3 times the sum of the covalent radii, which at a saddle can be a mere contact. Energies count from the surface before the step, with any arriving gas far away. An imaginary wavenumber is from DFT's curvature along a direction that the optimiser's model gave, so its size is a lower limit. Stiff vibrations are the harmonic ones above 1300 cm⁻¹, of the atoms around the reacting bonds alone. Atoms' moments are Hirshfeld's. A slab's gap and edges are those of the whole thin slab at its k-points, surface states and underside included, so they aren't the material's own. Those points omit Γ, so they can overstate even the slab's gap, and serve only to compare states. The dipole is the whole cell's, and is positive where its positive end is on top.", "in_order": [{"state": "the surface before the step", "is": "a minimum", "energy_eV": 0.0, "lengths_Å": {"H234–Si18": 3.46, "Si231–H234": 1.49}, "stiff_vibrations_per_cm": [2159, 2187, 2192, 3010, 3016], "bonded_neighbours_Å": {"Si18": "C1 1.87, C2 1.87, C46 1.88", "Si231": "H232 1.49, H234 1.49, H233 1.50, Si19 2.37", "H234": "Si231 1.49"}, "bader_charges_e": {"Si18": 2.15, "Si231": 1.87, "H234": -0.7}, "moments_muB": {"cell": 1.0, "Si18": 0.56}, "gap_eV": {"r²SCAN+rVV10": 1.85, "HSE06-D3(BJ)": 2.29}, "band_edges_from_the_vacuum_eV": {"r²SCAN+rVV10": {"highest_filled": -3.82, "lowest_empty": -1.97}, "HSE06-D3(BJ)": {"highest_filled": -4.12, "lowest_empty": -1.83}}, "dipole_e_Å": 2.36}, {"state": "the path's start", "is": "a minimum", "energy_eV": 0.0, "lengths_Å": {"H234–Si18": 3.41, "Si231–H234": 1.49}}, {"state": "the saddle", "is": "a saddle", "energy_eV": 0.51, "lengths_Å": {"H234–Si18": 1.84, "Si231–H234": 1.76}, "angles_deg": {"Si231–H234–Si18": 130}, "imaginary_wavenumber_per_cm": 1027, "stiff_vibrations_per_cm": [2144, 2163, 2998, 3013], "bonded_neighbours_Å": {"Si18": "H234 1.84, C2 1.87, C1 1.87, C46 1.89", "Si231": "H232 1.49, H233 1.50, H234 1.76, Si19 2.35", "H234": "Si231 1.76, Si18 1.84"}, "bader_charges_e": {"Si18": 2.38, "Si231": 1.46, "H234": -0.49}, "moments_muB": {"cell": 1.0, "Si231": 0.34, "Si18": 0.29}, "gap_eV": {"r²SCAN+rVV10": 1.3, "HSE06-D3(BJ)": 1.65}, "dipole_e_Å": 2.36}, {"state": "the path's end", "is": "a minimum", "energy_eV": -0.1, "lengths_Å": {"H234–Si18": 1.5, "Si231–H234": 3.1}, "stiff_vibrations_per_cm": [2123, 2146, 2170, 3007, 3008], "bonded_neighbours_Å": {"Si18": "H234 1.50, C1 1.86, C2 1.87, C46 1.88", "Si231": "H232 1.49, H233 1.50, Si19 2.37", "H234": "Si18 1.50"}, "bader_charges_e": {"Si18": 2.88, "Si231": 1.14, "H234": -0.71}, "moments_muB": {"cell": 1.0, "Si231": 0.7}, "gap_eV": {"r²SCAN+rVV10": 2.05, "HSE06-D3(BJ)": 2.46}, "dipole_e_Å": 2.35}]}, "structures": {"about": "Positions in Å of the reacting groups and the atoms that hold them, with the vacuum along +z. The slab is periodic in its plane, so two bonded atoms may be printed a cell apart. The minima and saddles are r²SCAN+rVV10's.", "the path's start": "C1 1.53 9.73 13.13; C2 4.61 9.74 13.13; Si18 3.07 8.88 12.50; Si19 6.15 8.85 12.55; C46 3.07 8.88 10.62; Si231 6.08 6.89 13.88; H232 7.06 5.79 13.65; H233 6.36 7.43 15.24; H234 4.73 6.26 13.94", "the saddle": "C1 1.54 9.72 13.13; C2 4.61 9.80 13.12; Si18 3.10 8.88 12.52; Si19 6.14 8.88 12.54; C46 3.08 8.87 10.64; Si231 5.46 6.96 13.72; H232 6.02 5.58 13.57; H233 5.52 7.33 15.17; H234 3.80 7.34 13.24", "the path's end": "C1 1.54 9.74 13.12; C2 4.60 9.75 13.13; Si18 3.07 8.88 12.51; Si19 6.15 8.86 12.55; C46 3.07 8.87 10.63; Si231 6.02 6.85 13.77; H232 7.23 5.99 13.93; H233 5.54 7.19 15.15; H234 3.08 7.47 13.04"}, "run_times": ["relaxations with the learned potential PET-MAD and D3(BJ) (234 atoms): 120 s on 8 vCPUs (AMD EPYC).", "search for the step's paths with the learned potential PET-MAD and D3(BJ) (234 atoms): 1,215 s on 16 vCPUs (AMD EPYC).", "r²SCAN+rVV10 relaxation in our DFT code, with the learned potential PET-MAD choosing the steps (234 atoms): 391 s on 16 vCPUs (AMD EPYC).", "r²SCAN+rVV10 single point in our DFT code, with a search for lower electronic states, 4 runs (234 atoms): 217 to 441 s each on 16 vCPUs (AMD EPYC).", "r²SCAN+rVV10 search for saddles and their ends in our DFT code, with the learned potential PET-MAD choosing the steps (234 atoms): 2,432 s on 16 vCPUs (AMD EPYC).", "rev-vdW-DF2 single point in our DFT code, with a search for lower electronic states (234 atoms): 184 s on 16 vCPUs (AMD EPYC).", "RPBE single point in our DFT code, with a search for lower electronic states (234 atoms): 153 s on 16 vCPUs (AMD EPYC).", "HSE06-D3(BJ) single point in our DFT code, with a search for lower electronic states (234 atoms): 24 s on one H200.", "ωB97M-V single point in our DFT code, with a search for lower electronic states (234 atoms): 83 s on one H200.", "rev-vdW-DF2 single points on 2 structures in our DFT code, with a search for lower electronic states (234 atoms): 299 s on 16 vCPUs (AMD EPYC).", "RPBE single points on 2 structures in our DFT code, with a search for lower electronic states (234 atoms): 379 s on 16 vCPUs (AMD EPYC).", "HSE06-D3(BJ) single points on 2 structures in our DFT code, with a search for lower electronic states (234 atoms): 42 s on one H200.", "ωB97M-V single points on 2 structures in our DFT code, with a search for lower electronic states (234 atoms): 173 s on one H200.", "r²SCAN+rVV10 force constants by finite differences in our DFT code, 3 runs (234 atoms): 2,563 to 3,309 s each on 16 vCPUs (AMD EPYC, Intel Xeon).", "single points of a molecule or a capped cluster in HSE06-D3(BJ), ωB97M-V, r²SCAN+rVV10, in a triple-zeta basis, in our DFT code, 3 runs (19 atoms): 14 to 17 s each on 8 vCPUs (AMD EPYC).", "CCSD(T) of a molecule or a capped cluster in a triple-zeta basis, with MP2 in a quadruple-zeta one, in our DFT code, 3 runs (19 atoms): 146 to 182 s each on 16 vCPUs (AMD EPYC, Intel Xeon)."]}